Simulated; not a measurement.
{"step": "MoH2Cp2* + O* → MoH2(cyclo[CCHCHCHCH])(Cp)* + OH*", "covered_by": "O*, 12 in the cell, or 6.8 a nm²", "abbreviations": {"Cp": "cyclopentadienyl, C5H5"}, "face": "Mo(110)", "about": "Part of a network of reactions for the thermal atomic layer deposition of Mo on itself. The slab was cut from the crystal at rev-vdW-DF2's lattice (a = 3.149 Å), and is 6.7 Å thick, with its lowest 50% of atoms held. In rev-vdW-DF2's tests of this slab with Cl, CO and an adatom, a finer k-mesh than the energies' moved an energy of adsorption by up to 0.03 eV (1.5%), a wider cell (where the site was the same) by 0.02 eV (0.8%), and more held layers by 0.02 eV (0.9%), where the percentages are of those energies' mean size. ", "method": "Plane-wave PAW DFT in our DFT code. rev-vdW-DF2 made the structures and vibrations, from starts that learned potentials proposed, and r²SCAN+rVV10, optB88-vdW and RPBE are single points on those structures. optB88-vdW is close kin to rev-vdW-DF2, so their agreement shows little. RPBE has no dispersion, so it binds large fragments too weakly, to the slab and to each other. A star marks what is adsorbed. Energies are electronic, with no zero-point energy unless they say so. PET-MAD ran with D3 dispersion. The slab is Mo100, with its lowest 50 atoms held, in a cell of 1.75 nm² by 25 Å, with a dipole correction. Its k-mesh is 2×2 shifted for structures and 3×3 for energies, which are extrapolated from a Gaussian smearing of 0.2 eV. Each energy had a search for lower electronic states. rev-vdW-DF2's also tested for a magnet, and the other methods have spin only where it found one. In a bond or a structure the slab's atoms are marked (s) and the layer's (l), and z is from the slab's highest atom under the layer alone. Atoms count as bonded within 1.22 times the sum of their covalent radii plus 0.1 Å, and hollows of different stacking aren't told apart. Wavenumbers are with the slab held still, so by the reduced mass the stretch of a bond to one of its atoms is too low, by up to about half where that atom is much the lighter. The layer is held still too, so the stretch of a heavy atom's bond to one of its light atoms can be several times too low. The layer's copies are spectators, and whatever the equation names is added to them. Every structure has that same count, which stay whole on the slab but are arranged anew, and its energy is taken against the layer alone, as its own search arranged it, which needn't be the lowest way. What is added can squeeze the spectators into the rest of a small cell, which can cost more than on a wide face at this coverage. Only a metal atom that is added, bare or in a complex, may bond to spectators, and not if one of its ligands is their like. Any other bond to one counts as another species, and so as another step. Whether such a layer would form, or last at a process's temperature, isn't tested here. Each reactant and product is at its lowest found, in a cell of its own with the whole layer. But MoH2Cp2* was sought by landing the free molecule, so a lower form may lie behind a barrier. A path may pass through such a form, and the values still count from the given one.", "the_layer_alone_in_rev-vdW-DF2": {"copies_by_their_bonds": {"O to 3 Mo": 12}}, "search": "The learned potential PET-MAD began 18 scans and 40 guesses with the bonds half made, tried tops in 64 further arrangements of the spectators, and refined the lowest. A further search put DFT's top on the clean face among the spectators. DFT tried only the lowest few paths, and a lower one may exist. Moves between sites, of the spectators too, are taken to be faster than the step.", "known_errors": ["Against 15 barriers of small molecules on Ru, Rh, Ir and NiAl, derived from measurements (three are those of functionals that match molecular beams, one of them RPBE), the mean absolute error was 0.41 eV (46% of the mean size) in rev-vdW-DF2, 0.50 (55%) in r²SCAN+rVV10, 0.35 (39%) in optB88-vdW and 0.16 (18%) in RPBE. On average rev-vdW-DF2 put the 7 from the gas 0.56 eV (77%) too low, the 5 splittings on the surface 0.29 eV (31%) too low and the 3 recombinations 0.28 eV (22%) too high. In rev-vdW-DF2, 29 differences between them of over 0.2 eV (0.87 on average) were 58% off, and 86% had the right sign. So rev-vdW-DF2 missed our pass mark (0.2 eV and 25%, with differences under 50% off and 85% right in sign). RPBE met it. Trends between faces are barely tested. No measured case had a halogen, a precursor or a large ligand, or was on Mo or a silicide.", "In all 26 whole reactions that were checked against tabulated enthalpies (of metal halides, carbonyls and RuO₄), all four methods put the way from the gaseous precursor to the film too far uphill, by a mean 1.6 to 1.9 eV a molecule (47% to 57% of the mean size). Their spread doesn't show this error, and how it's shared among the steps is unknown.", "That check is of clean faces. Among spectators only two values were checked, water's binding among O on Ru and CO's barrier to burning among O on Rh (with 0.44 of a layer, against the measured 0.5), and the mean absolute error was 0.18 eV (20% of the mean size) in rev-vdW-DF2, 0.33 (37%) in r²SCAN+rVV10, 0.18 (21%) in optB88-vdW and 0.27 (30%) in RPBE. These are too few for a pass.", "A lower arrangement may exist. A fragment that is no step's reactant has seldom had such a start.", "Of 161 random states and tops on covered faces, a search twice as long from another seed found one lower by over 0.1 eV for 29 (18%), by 1.12 eV at most, and only a higher one for 25. It found one for 1 of the 2 that had none.", "In 14 random cases with no spin in the narrower cells, VASP's r²SCAN+rVV10 gave the saddles' heights over their two ends within 0.008 eV of this program's on average (1.0% of their mean size), and 0.04 eV at worst."], "outcome": "The top is a saddle that was converged on DFT's forces, with a negative curvature along its mode. DFT relaxations from its two sides gave the structures before and after it. Those could stop at 0.05 eV/Å, so either may be a shelf and no true minimum.", "top_above_the_reactants_eV": {"covered": {"rev-vdW-DF2": 1.54, "r²SCAN+rVV10": 1.62, "optB88-vdW": 1.55, "RPBE": 1.6, "range": "0.08 eV, 5% of their mean size (0.08 eV without RPBE)"}, "clean": {"rev-vdW-DF2": 1.55, "r²SCAN+rVV10": 1.65, "optB88-vdW": 1.55, "RPBE": 1.58}}, "rise_of_the_top_from_the_clean_face_eV": {"rev-vdW-DF2": 1.04, "r²SCAN+rVV10": 1.0, "optB88-vdW": 1.08, "RPBE": 1.33, "range": "0.33 eV, 30% of their mean size (0.08 eV without RPBE)", "signs": "agree"}, "rates": {"about": "By transition-state theory, at kT/h over the highest in free energy of the top and the two sides, with no tunnelling, diffusion or count of equivalent paths. Where two fragments meet, a constant is per site, and is to be multiplied by both coverages. The adsorbate's atoms vibrate harmonically on a rigid slab, with imaginary modes and those under 50 cm⁻¹ raised to that, which understates the entropy of what is loosely bound. They leave out the layer's own vibrations and the entropy of its arrangements. The products apart have no energy here, so no rise to them is counted.", "°C": [200, 300, 400], "forward": {"rev-vdW-DF2_zero_point_change_to_the_top_eV": -0.09, "rev-vdW-DF2_prefactor_over_the_top_at_300_°C_per_s": "7.7e+12", "log10_rate_constant_per_s": {"rev-vdW-DF2": [-2.6, 0.1, 2.1], "r²SCAN+rVV10": [-3.5, -0.6, 1.5], "optB88-vdW": [-2.8, 0.0, 1.9], "RPBE": [-3.3, -0.5, 1.6], "range": [0.9, 0.7, 0.6], "range_without_RPBE": [0.9, 0.7, 0.6]}}}, "in_rev-vdW-DF2": {"apart": {"MoH2Cp2*": "Mo to 4 Mo; C to 2 Mo (×3); C to 1 Mo (×2); H to 1 Mo (×2)", "O*": "O to 3 Mo"}, "along_the_path": {"before": {"eV_against_the_top_on_the_structures_mesh": -1.38, "parting_C20–H21_Å": 1.1, "forming_H21–O24_Å": 2.34, "bonded": "Mo to 4 Mo; C to 1 Mo (×3); C to 2 Mo; C to 3 Mo; H to 1 Mo (×2); O to 3 Mo"}, "top": {"eV_against_the_top_on_the_structures_mesh": 0.0, "parting_C20–H21_Å": 1.52, "forming_H21–O24_Å": 1.17, "bonded": "Mo to 4 Mo; C to 1 Mo (×3); C to 2 Mo; C to 3 Mo; H to 1 Mo (×3); O to 3 Mo"}, "after": {"eV_against_the_top_on_the_structures_mesh": -0.36, "parting_C20–H21_Å": 2.9, "forming_H21–O24_Å": 0.98, "bonded": "Mo to 4 Mo; C to 1 Mo (×4); C to 3 Mo; H to 1 Mo (×2); O to 3 Mo"}}, "at_the_top": {"bonds_to_the_slab_Å": {"Mo1–Mo(s)": [2.58, 2.85, 2.94, 3.15], "C12–Mo(s)": [2.16], "C14–Mo(s)": [2.38], "C16–Mo(s)": [2.55, 2.65], "C18–Mo(s)": [2.17], "C20–Mo(s)": [2.23, 2.45, 2.51], "H21–Mo(s)": [2.07], "H22–Mo(s)": [1.94], "H23–Mo(s)": [1.95], "O24–Mo(s)": [2.08, 2.1, 2.24]}, "own_bonds_Å": {"Mo1–C2": 2.34, "Mo1–C4": 2.36, "C2–C4": 1.42, "Mo1–C6": 2.35, "C4–C6": 1.42, "Mo1–C8": 2.35, "C6–C8": 1.43, "Mo1–C10": 2.35, "C2–C10": 1.43, "C8–C10": 1.43, "Mo1–C12": 2.4, "Mo1–H13": 2.13, "C12–C14": 1.49, "C14–C16": 1.44, "C16–C18": 1.45, "C12–C20": 1.52, "C18–C20": 1.48, "Mo1–H22": 1.82, "Mo1–H23": 1.76, "H21–O24": 1.17}, "bader_charge_e": -1.86, "bader_charges_e": {"Mo1": 0.92, "C2": -0.12, "C4": -0.12, "C6": -0.11, "C8": -0.13, "C10": -0.13, "C12": -0.35, "C14": -0.19, "C16": -0.18, "C18": -0.22, "C20": -0.54, "O24": -1.08}, "work_function_eV": {"the_layer_alone": 5.25, "with_it": 4.5}, "wavenumbers_cm-1": "1172i 43 51 83 116 127 161 183 199 223 252 324 331 340 349 356 378 419 521 532 576 585 599 604 672 689 742 763 791 800 810 819 821 830 863 867 882 891 906 943 961 988 990 995 1011 1042 1050 1055 1079 1092 1105 1172 1210 1240 1284 1308 1340 1353 1401 1404 1412 1452 1683 2694 3071 3076 3093 3126 3129 3145 3148 3155", "to_the_nearest_spectators_Å": ["H23–O(l) 2.32", "H11–O(l) 2.51", "H17–O(l) 2.61"], "structure_Å": "Mo1 0.00 0.00 1.99; C2 0.48 -1.28 3.89; H3 1.50 -1.57 4.13; C4 -0.18 -0.10 4.34; H5 0.25 0.68 4.97; C6 -1.50 -0.09 3.80; H7 -2.26 0.67 3.95; C8 -1.66 -1.29 3.03; H9 -2.59 -1.63 2.58; C10 -0.44 -2.02 3.09; H11 -0.27 -3.02 2.69; C12 1.14 2.11 2.01; H13 1.18 1.49 2.94; C14 0.34 3.37 2.06; H15 -0.65 3.40 2.51; C16 1.24 4.49 2.07; H17 0.96 5.47 2.45; C18 2.61 4.01 1.97; H19 3.45 4.49 2.48; C20 2.53 2.58 1.60; H21 4.03 2.37 1.76; H22 1.74 -0.44 1.71; H23 -1.17 1.29 1.71; O24 5.05 2.63 1.26; Mo(s) -0.89 -1.02 -0.20; Mo(s) -1.76 1.51 -0.14; Mo(s) 1.78 -0.89 -0.17; Mo(s) 0.90 1.71 -0.10; Mo(s) -0.07 4.28 -0.10; Mo(s) 2.61 4.26 -0.18; Mo(s) 3.59 1.66 -0.13; Mo(s) 6.32 1.61 -0.04; Mo(s) 5.38 4.22 -0.07; O(l) -3.08 2.44 1.08; O(l) -1.41 -4.53 1.04; O(l) 0.66 7.66 1.06"}}, "notes": ["Some of the clean face's values are from a cell of another width."], "doubts": ["Some of these results are doubtful; see the notes after them."], "notes_on_the_results": {"doubts": ["MoH2Cp2* has a ring that lies on the surface, and holds its Mo by only one carbon, so it's well on the way to splitting.", "MoH2Cp2* on the clean face has a ring that lies on the slab, and holds its Mo by only one carbon, so it's well on the way to splitting.", "In rev-vdW-DF2 2 of 5 starts of MoH2Cp2* on the clean face didn't stay as they were. The lowest of those became MoH2(cyclo[CCHCHCHCH])(Cp)* + H*, 0.69 eV below the given state, which may be short-lived.", "On PET-MAD 19 of 64 starts of MoH2Cp2* on the clean face broke up, so it may split as it lands. Its state is only the lowest that stayed whole."]}, "run_times": ["a search for a fragment's layers with the learned potential PET-MAD (137 atoms): 3,365 s on 16 vCPUs (AMD EPYC).", "anneals by molecular dynamics, and relaxations with a learned potential, and not DFT (112 atoms): 127 s on one shared H100.", "relaxations with a learned potential, and not DFT (112 atoms): 1 s on one shared H100.", "rev-vdW-DF2 relaxation of a slab in our DFT code, 4 runs (112 atoms): 146 to 372 s each on 16 vCPUs (AMD EPYC, Intel Xeon).", "rev-vdW-DF2 single point on a slab in our DFT code, with a search for lower electronic states, 4 runs (112 to 136 atoms): 223 to 640 s each on 16 vCPUs (AMD EPYC, Intel Xeon).", "a search for a fragment's poses with the learned potential PET-MAD (123 atoms): 732 s on 16 vCPUs (AMD EPYC).", "a search for a step's saddles with the learned potential PET-MAD, 3 runs (124 to 136 atoms): 732 to 2,722 s each on 16 vCPUs (AMD EPYC, Intel Xeon).", "a search for a fragment's poses among spectators with the learned potential PET-MAD (135 atoms): 1,741 s on 16 vCPUs (Intel Xeon).", "rev-vdW-DF2 search for a saddle and its ends in our DFT code, with the learned potential PET-MAD choosing the steps, 3 runs (136 atoms): 1,830 to 2,550 s each on 16 vCPUs (AMD EPYC, Intel Xeon).", "r²SCAN+rVV10 single point on a slab in our DFT code, with a search for lower electronic states, 2 runs (112 to 136 atoms): 390 to 428 s each on 16 vCPUs (AMD EPYC, Intel Xeon).", "optB88-vdW single point on a slab in our DFT code, with a search for lower electronic states, 2 runs (112 to 136 atoms): 105 to 167 s each on 16 vCPUs (AMD EPYC).", "RPBE single point on a slab in our DFT code, with a search for lower electronic states, 2 runs (112 to 136 atoms): 120 to 217 s each on 16 vCPUs (Intel Xeon).", "rev-vdW-DF2 force constants of an adsorbate by finite differences in our DFT code, 4 runs (136 atoms): 1,429 to 4,220 s each on 16 vCPUs (AMD EPYC, Intel Xeon)."]}